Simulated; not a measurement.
{"formula": "Y3Ga3Al2O12", "space_group": "Ia-3d", "property": "effective masses", "method": {"name": "r²SCAN without spin–orbit coupling or phonons, as the bare bands' conductivity masses, averaged over each edge's carriers at 300 K", "program": "The DFT code and BoltzTraP2 26.3.1", "known_error": "We have no test on bands as narrow as its holes', whose masses depend strongly on the functional, and whose real carriers often hop as small polarons, while in our tests the electrons' masses of 12 semiconductors were 8% off HSE06's."}, "notes": ["The distance to the next band is the least at one k-point, among the states within 0.1 eV of the edge.", "The remaining notes are on the crystal's structure and ground state.", "The gap in r²SCAN is typically 20 to 30% too narrow, by our tests."], "values": {"electron_mass_mₑ": 0.41, "electron_density_of_states_mass_mₑ": 0.4, "effective_density_of_conduction_states_at_300_K_per_cm3": 6.4e+18, "conduction_bottom_at": "Γ", "distance_to_the_next_conduction_band_eV": 0.58, "hole_mass_mₑ": 4.1, "hole_density_of_states_mass_mₑ": 6.5, "effective_density_of_valence_states_at_300_K_per_cm3": 4.2e+20, "valence_top_at": "Γ", "distance_to_the_next_valence_band_eV": 0.0}, "structure": {"cell": {"a": 12.157}, "sites": [["Y", "24c", 0.125, 0, 0.25], ["Ga", "24d", 0.375, 0, 0.25], ["Al", "16a", 0, 0, 0], ["O", "96h", 0.0276, 0.0526, 0.6467]], "relaxed_in": "r²SCAN", "starting_structure": "a calculated one from the Open Quantum Materials Database"}, "ground_state": {"method": "r²SCAN", "program": "dft", "energy_above_hull_meV_per_atom": 0, "magnetic_order": "none"}, "notes_on_the_results": {"notes": ["Three bands meet at the valence top, to within 5 meV."]}, "run_times": {"this_property": ["r²SCAN single point with band energies, 7 runs (80 atoms, 3×3×3 k-mesh): from 18 s (bands at 8 k-points) to 10 min (bands at 320 k-points) on 16 vCPUs, summing to 17 min.", "BoltzTraP2, band interpolation and Boltzmann transport (80 atoms, 17 bands, 144 irreducible k-points): 8 s on 4 vCPUs (AMD EPYC).", "Together these used 4.5 vCPU-hours."]}}